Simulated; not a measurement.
{"formula": "Tl2AgRhF6", "space_group": "Fm-3m", "property": "band gap", "method": {"name": "HSE06, without phonons or spin–orbit coupling, but for the values that name the coupling", "program": "dft", "known_error": "In our tests on 13 compounds of Ru, Rh or Os without moments, to which it gave under 2.3 eV, HSE06's gap was always wider than the measured one, by 0.35 eV on average."}, "notes": ["If this gap lies between the filled and the empty d levels of Rh, excitations within that shell can absorb light far below it.", "The change that spin–orbit coupling makes to the gap is from HSE06 made self-consistent with it.", "In our tests on five halides of Tl or Pb, HSE06's gap with the coupling was 0.4 to 1.0 eV narrower than the measured one."], "values": {"band_gap_eV": 3.25, "gap_type": "direct", "valence_top_at": "X", "conduction_bottom_at": "X", "least_direct_gap_eV": 3.25, "band_gap_with_spin_orbit_eV": 3.16, "least_direct_gap_with_spin_orbit_eV": 3.16}, "structure": {"cell": {"a": 8.672}, "sites": [["Tl", "8c", 0.25, 0.25, 0.25], ["Ag", "4a", 0, 0, 0], ["Rh", "4b", 0.5, 0.5, 0.5], ["F", "24e", 0.2704, 0, 0]], "relaxed_in": "r²SCAN", "starting_structure": "a calculated one from the Alexandria database"}, "ground_state": {"method": "r²SCAN", "program": "dft", "energy_above_hull_meV_per_atom": 0, "band_gap_eV": 1.62, "band_gap_with_spin_orbit_eV": 1.5, "magnetic_order": "none"}, "run_times": {"this_property": ["HSE06 single point (10 atoms, 4×4×4 k-mesh): 8 s on 16 vCPUs (Intel Xeon).", "HSE06 single point with band energies (10 atoms, 3×3×3 k-mesh, bands at 1 k-point): 9 s on 16 vCPUs (Intel Xeon).", "HSE06+SOC single point with band energies (10 atoms, 3×3×3 k-mesh, bands at 1 k-point): 24 s on 16 vCPUs (Intel Xeon).", "Together these used 11 vCPU-minutes."]}}